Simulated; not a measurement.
{"formula": "Fe6Al5", "space_group": "C2/m", "property": "magnetic ground state among collinear orders", "method": {"name": "r²SCAN", "program": "dft", "known_error": "On metals of V to Ni other than oxides and halides in our tests, it told rightly whether a magnet has a net moment or is an antiferromagnet in 82 of 96, made strong magnets' net moments 14% too large on average, and gave moments to 13 of 22 that have no magnetic order. Its competing phases and elements may have used one too. Put on one zero, their energies agreed within 0.13 meV per atom in nine of ten, but about one magnetic run in fifty ended in another state."}, "notes": ["The moments are spins alone, and a site's is that within a sphere whose radius is about 0.4 of its atom's shortest bond.", "A label such as Fe1 counts that element's sites, in the structure's order.", "Moments that are too large can reverse the polarisation's sign, as they do in iron.", "r²SCAN puts the magnetic metals Cr, Fe and Co too low in energy beside many of their compounds, so one that has been made can seem unstable, most of all where that element is among its competing phases.", "In our tests r²SCAN made most magnetic metals' net moments too large, a few by over half. A weak moment can be several times too large, and even a large one may not be real."], "caution": "Some of these results are doubtful; see the notes after them.", "values": {"magnetic_order": "ferromagnetic", "kind_of_order_is_decided_in_this_method": true, "net_moment_μB_per_formula_unit": 14.13, "magnetisation_T": 1.15, "site_moments_μB": {"Fe1": 2.4, "Fe2": 2.6, "Fe3": 2.56, "Fe4": 2.43, "Fe5": 2.63, "Al1": -0.07, "Al2": -0.09, "Al3": -0.09, "Al4": -0.09}, "spin_polarisation_at_fermi_level_percent": -31, "list_of_orders": [{"order": "parallel spins", "energy_meV_per_magnetic_atom": 0}, {"order": "spins opposed in all of the Fe5–Fe5 pairs at 2.47 Å, none of the Fe4–Fe5 pairs at 2.53 Å, none of the Fe1–Fe2 pairs at 2.56 Å, none of the Fe2–Fe3 pairs at 2.58 Å and none of the Fe1–Fe5 pairs at 2.59 Å", "energy_meV_per_magnetic_atom": 103}, {"order": "spins opposed in all of the Fe5–Fe5 pairs at 2.47 Å, all of the Fe4–Fe5 pairs at 2.53 Å, none of the Fe1–Fe2 pairs at 2.56 Å, none of the Fe2–Fe3 pairs at 2.58 Å and none of the Fe1–Fe5 pairs at 2.59 Å", "energy_meV_per_magnetic_atom": 115}]}, "structure": {"cell": {"a": 10.096, "b": 7.855, "c": 7.561, "beta": 106.97}, "sites": [["Fe", "4e", 0.25, 0.25, 0], ["Fe", "4g", 0, 0.199, 0], ["Fe", "4i", 0.11, 0, 0.8108], ["Fe", "4i", 0.3658, 0, 0.4963], ["Fe", "8j", 0.227, 0.2742, 0.3321], ["Al", "4i", 0.1172, 0, 0.4676], ["Al", "4i", 0.1998, 0, 0.1615], ["Al", "4i", 0.3735, 0, 0.9009], ["Al", "8j", 0.0379, 0.3051, 0.7053]], "relaxed_in": "r²SCAN", "starting_structure": "a guess, made by putting other elements into another crystal's structure, and relaxing or resizing it with learned potentials"}, "ground_state": {"method": "r²SCAN", "program": "dft", "energy_above_hull_meV_per_atom": 37}, "notes_on_the_results": {"notes": ["By their coarse meshes of k-points, the list's energies can be several meV off.", "The polarisation is averaged over about 0.1 eV, and is negative since it favours the minority spin.", "This is the lowest state found from 38 collinear starts. The list's distances and energies, per Fe, are from rougher runs with fewer k-points, on the structure relaxed from parallel spins. With the two compared states relaxed and with the full k-points, the best other state lies 78 meV per Fe higher. The list leaves out further states, from +117 up."]}}